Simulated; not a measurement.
{"formula": "CaAc2TcO6", "space_group": "P2_1/c", "property": "magnetic ordering temperature, exchange couplings and magnons", "method": {"name": "r²SCAN fit to collinear orders' energies, with a classical Monte Carlo", "program": "The DFT code and UppASD 6.0.2", "known_error": "On insulators in our tests, it came within a quarter of the measured ordering temperature for 8 of 17, and was mostly too high."}, "notes": ["These values belong to the calculated collinear order, which may well not be the real one, and another order would have others.", "The couplings are from the energies of collinear orders, with the relaxed crystal held. 17 runs were made, in cells of up to 40 atoms. The k-meshes have 16 to 36 points.", "The model leaves out anisotropy, which can hold a collinear order against a small gain.", "The Curie–Weiss temperature is much rougher than an ordering temperature, and can have the wrong sign where couplings compete.", "A coupling's neighbours are the number of such pairs that an atom of its first site has, on average.", "With the same couplings, quantum spins S would have mean-field and Curie–Weiss temperatures (S + 1)/S times as large as these classical ones.", "The values leave out spin–orbit coupling.", "The remaining notes are on the crystal's structure and ground state.", "r²SCAN can choose the wrong magnetic order, or give one to a crystal that really has none."], "caution": "Some of these results are doubtful; see the notes after them.", "structure": {"cell": {"a": 5.847, "b": 5.971, "c": 10.142, "beta": 124.94}, "sites": [["Ca", "2a", 0, 0, 0], ["Ac", "4e", 0.2602, 0.0456, 0.7497], ["Tc", "2d", 0.5, 0, 0.5], ["O", "4e", 0.175, 0.0304, 0.2659], ["O", "4e", 0.268, 0.6922, 0.0463], ["O", "4e", 0.3622, 0.2219, 0.0511]], "relaxed_in": "r²SCAN", "starting_structure": "a calculated one from the Alexandria database"}, "values": {"neel_temperature_K": null, "mean_field_temperature_K": null, "curie_weiss_temperature_K": -58, "model_keeps_the_order": false, "magnon_bandwidth_meV": null, "mean_spins_with_what_they_induce_μB": {"Tc": 3.0}, "chief_couplings": [{"pair": "Tc–Tc", "distance_Å": 5.85, "neighbours": 2, "spins": "opposed", "J_meV": -0.64}, {"pair": "Tc–Tc", "distance_Å": 5.88, "neighbours": 4, "spins": "half opposed", "J_meV": -1.47}, {"pair": "Tc–Tc", "distance_Å": 5.9, "neighbours": 4, "spins": "half opposed", "J_meV": -0.86}, {"pair": "Tc–Tc", "distance_Å": 5.97, "neighbours": 2, "spins": "opposed", "J_meV": -1.88}, {"pair": "Tc–Tc", "distance_Å": 8.31, "neighbours": 2, "spins": "parallel", "J_meV": -0.07}, {"pair": "Tc–Tc", "distance_Å": 8.36, "neighbours": 2, "spins": "parallel", "J_meV": -0.22}]}, "ground_state": {"method": "r²SCAN", "program": "dft", "energy_above_hull_meV_per_atom": 0, "magnetic_order": "antiferromagnetic"}, "notes_on_the_results": {"notes": ["They are fitted to E = −Σ J e·e over pairs of unit vectors, so a positive J favours parallel spins. There are 6 couplings, out to 8.4 Å, which take in those of longer bonds. The fit has no separate term for one bond within that reach, at 8.36 Å, so its coupling is either missing or taken in by others. The fit misses the energies by 0.03 meV per spin, where those energies span 9.9 meV per spin.", "All of one atom's couplings add up to: Tc +4.46 meV. In such a sum each counts as positive where it favours this order. In the model, parallel spins lie 9.7 meV per spin above this order, with the structure held.", "Cooled in UppASD, the model ends in a spiral or canted state, 0.44 meV per spin below this order. That gain is 16.4% of the cooled state's energy. In that state the Tc–Tc pairs at 5.88 Å that are parallel in this order have a mean cosine of −0.50, and the Tc–Tc pairs at 5.90 Å that are parallel in this order have a mean cosine of −0.50.", "In a classical Monte Carlo (UppASD) the cooled state orders at 7.9 K, against 21 K in mean field. Since that state isn't the collinear order that was calculated, neither of its temperatures is given as a value. In one direction the order has next to no stiffness, so the Monte Carlo's figure depends much on the shape of the sample that was simulated, and isn't given as a value.", "The remaining notes are on the crystal's structure and ground state.", "Without a U, the gap in r²SCAN of a compound with moments on an open d shell can be several times too narrow."]}, "run_times": {"this_property": ["r²SCAN single point, 16 runs (spin-polarised): from 10 s (20 atoms, 36 k-points) to 4.0 min (40 atoms, 18 k-points) on 16 vCPUs, summing to 15 min.", "r²SCAN single point (20 atoms, 36 k-points, spin-polarised): 65 s on 4 vCPUs (Intel Xeon).", "UppASD, classical Heisenberg Monte Carlo temperature scan with the model's ground state (4 spins and 32 couplings per cell, supercells of some thousands of spins): 33 s on 16 vCPUs (AMD EPYC).", "Together these used 4.2 vCPU-hours."]}}